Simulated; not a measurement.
{"formula": "HfPdGa2", "space_group": "P4/mmm", "property": "relaxed structure and formation energy", "method": {"name": "r²SCAN", "program": "dft", "known_error": "On alloys and other crystals with few anions or none in our tests, it missed measured formation enthalpies by 0.05 eV per atom and volumes by 1.5% on average. Its competing phases and elements may have used any of our builds. Put on one zero, their energies agreed within 0.13 meV per atom in nine of ten, but about one magnetic run in fifty ended in another state."}, "notes": ["A learned potential took the relaxation's first steps, and DFT finished it. No distortion of lower symmetry was looked for, except any that an order of spins or orbitals brings, so the crystal may be unstable against one.", "The values with spin–orbit coupling rest on a further run, with no atom moved. All the others leave it out.", "The hull is built from a list of measured and predicted phases of these elements, in the same method. Most of those were relaxed by a learned potential and then loosely by DFT, which in a few left the potential's cell as it was.", "In our tests the cohesive energies of 22 transition metals missed by 0.4 eV per atom on average, and a compound carries its elements' errors in proportion.", "The states at the Fermi level are averaged over about 0.1 eV.", "The formation energy is relative to hcp Hf, fcc Pd (ferromagnetic in r²SCAN, unlike the real metal; the moments lower that metal by about 10 meV per Pd atom) and α-Ga."], "values": {"formation_energy_eV_per_atom": -0.566, "energy_above_hull_meV_per_atom": 78, "cohesive_energy_eV_per_atom": 4.6, "band_gap_eV": 0.0, "states_at_fermi_level_per_eV_per_atom": 0.4, "unenhanced_sommerfeld_coefficient_mJ_per_K2_per_mol_of_atoms": 0.95, "density_g_per_cm3": 10.74, "volume_Å3_per_atom": 16.41, "magnetic_order": "none", "formation_energy_with_spin_orbit_eV_per_atom": -0.564, "band_gap_with_spin_orbit_eV": 0.0, "states_at_fermi_level_with_spin_orbit_per_eV_per_atom": 0.4, "dimensions_of_bonding": 3, "is_polar": false, "nearest_neighbours_Å": {"Hf–Ga": 2.85, "Pd–Ga": 2.85}, "neighbours": {"Hf": "8 Ga at 2.85 Å and 4 Pd at 2.86 Å [cuboctahedron]", "Pd": "8 Ga at 2.85 Å and 4 Hf at 2.86 Å [cuboctahedron]", "Ga": "4 Hf at 2.85 Å, 4 Pd at 2.85 Å and 4 Ga at 2.86 Å [cuboctahedron]"}, "lowest_mixture_of_other_formulas": [{"formula": "Hf2Ga3", "space_group": "Fdd2", "share_of_atoms": 0.417, "formation_energy_eV_per_atom": -0.561, "structure_is_from": "the Materials Project"}, {"formula": "PdGa", "space_group": "P2_13", "share_of_atoms": 0.333, "formation_energy_eV_per_atom": -0.656, "structure_is_from": "the Materials Project"}, {"formula": "HfPdGa", "space_group": "P-62c", "share_of_atoms": 0.25, "formation_energy_eV_per_atom": -0.749, "structure_is_from": "the Materials Project"}], "energy_above_that_mixture_meV_per_atom": 73}, "structure": {"cell": {"a": 4.045, "c": 4.011}, "sites": [["Hf", "1a", 0, 0, 0], ["Pd", "1c", 0.5, 0.5, 0], ["Ga", "2e", 0, 0.5, 0.5]], "relaxed_in": "r²SCAN", "before_relaxation": {"source": "a calculated one from the Alexandria database", "space_group": "P4/mmm", "cell": {"a": 4.081, "c": 4.038}, "sites": [["Hf", "1a", 0, 0, 0], ["Pd", "1c", 0.5, 0.5, 0], ["Ga", "2e", 0, 0.5, 0.5]]}}, "notes_on_the_results": {"notes": ["The crystal lies 78 meV per atom above another structure of this formula, one from Alexandria in space group Pnma. That structure has a formation energy of −0.645 eV per atom and 16.4 Å³ per atom, and is listed with 16 atoms in its primitive cell. On its own mesh of k-points, that structure's gap is zero in r²SCAN.", "No lower state came from starting with parallel or opposed spins."]}, "run_times": {"relaxation_and_ground_state": ["The learned potential PET-MAD, first guess at the structure, which DFT may not use (4 atoms): 11 s on 4 vCPUs (AMD EPYC).", "r²SCAN single point, 9 runs: from 8 s (4 atoms, 432 k-points, light settings) to 29 s (8 atoms, 216 k-points, spin-polarised, light settings) on 4 vCPUs (Intel Xeon), summing to 2.4 min.", "r²SCAN relaxation (4 atoms, 588 k-points, 6 steps): 17 s on 4 vCPUs (Intel Xeon).", "r²SCAN relaxation (4 atoms, 3,168 k-points, 5 steps): 12 s on 16 vCPUs (Intel Xeon).", "r²SCAN single point with band energies (4 atoms, 640 k-points, bands at 292 k-points): 14 s on 4 vCPUs (Intel Xeon).", "r²SCAN single point with density of states (4 atoms, 2,000 k-points): 26 s on 4 vCPUs (Intel Xeon).", "r²SCAN+SOC single point with density of states (4 atoms, 2,000 k-points): 19 s on 16 vCPUs (Intel Xeon).", "Together these used 23 vCPU-minutes."]}}